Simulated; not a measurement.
{"material": "amorphous Si₀.₉Nb₀.₁O₂.₀₅ on 4H-SiC", "family": "amorphous insulators on GaN and silicon carbide", "design": {"channel": "4H-SiC", "host": "Si", "guest": "Nb", "share": 0.1, "nitrogen": 0}, "what": "one cell of amorphous Si₀.₉Nb₀.₁O₂.₀₅", "formula": "Nb4O76Si33", "method": "Quenched from the melt with the learned potential PET-MAD, which also gave the vibrations, and relaxed with its cell in r²SCAN (our DFT code). The gap with vibrations is from one snapshot, so its difference from the gap at rest is noisy. A gap is at Γ. It passes over one filled level for every 20 anions, and up to as many empty ones that are spread over fewer than ten atoms. The optical permittivity is from r²SCAN in VASP.", "check_against_measurements": {"summary": "Barriers for holes were compared with 18 photoemission values from three groups, mostly of simple oxides on GaN. A change of insulator within one group's values was 0.63 eV off, against 1.03 eV for predicting no change, but among the metal oxides alone it was hardly better than predicting no change. Barriers for electrons failed the same check (1.6 eV off, no better than no change), and oxynitrides, the interface's own dipole and the other properties are unchecked.", "properties": {"barrier for holes": {"bar": "missed, with an error in a change of 0.63 eV, where 0.5 was allowed and predicting no change gives 1.03", "least_change_taken_as_resolved": "0.65 eV"}}, "failed": {"barrier for electrons": "an error in a change of 1.63 eV, against a bar of 0.50 and 1.60 for predicting no change"}}, "known_limit": "Against 12 measured cases on GaN and SiC, ten of this method's conduction edges were within about 0.8 eV, as often high as low. MgO's was about 3 eV too low, and that of an oxide of Al and Ti 1.5 eV too high. So a change in the barrier for electrons between insulators was no better than predicting none.", "caveats": ["By our own rule, a cell is partly crystallised if its cations' strongest Bragg peak is over half a perfect crystal's. Glassy ones have 0.15 to 0.4 of it, and some lie between.", "The hybrid's gaps of these glasses can miss those of real films by about 2 eV either way. Silica's is 9.9 eV against a measured 8.9 (Afanas'ev and Stesmans, 2000), and MgO's barriers on GaN are 2.3 eV for holes and 0.1 for electrons, against a measured 1.2 and 2.8 (Supardan and colleagues, 2019)."], "quench_ps": 13.8, "partly_crystallised": false, "density_g_cm3": 2.302, "optical_permittivity_zz": 2.193, "gap_ev": {"r2scan": 5.134, "hse06": 6.334, "dielectric_dependent_pbe0": 9.23, "dielectric_dependent_pbe0_with_vibrations": 9.283}, "cations": {"Nb": {"anions_around": 4.75, "median_bond_angstrom": 1.927}, "Si": {"anions_around": 4.0, "median_bond_angstrom": 1.622}}, "largest_force_left_ev_angstrom": 0.023, "structure_from_learned_potential": {"lattice_angstrom": [[12.112, 0.0, 0.0], [0.0, 12.112, 0.0], [0.0, 0.0, 12.112]], "sites_fractional": [["O", 0.1725, 0.9734, 0.4769], ["O", 0.5921, 0.0948, 0.3476], ["O", 0.8017, 0.0723, 0.2817], ["Si", 0.8867, 0.6634, 0.6619], ["O", 0.9629, 0.5812, 0.1537], ["Si", 0.382, 0.2977, 0.1224], ["Si", 0.4897, 0.4574, 0.2411], ["O", 0.7508, 0.2013, 0.445], ["O", 0.365, 0.501, 0.25], ["O", 0.5426, 0.5127, 0.1321], ["O", 0.3525, 0.922, 0.1076], ["O", 0.1742, 0.4186, 0.5858], ["O", 0.2928, 0.3813, 0.4085], ["O", 0.6391, 0.7241, 0.8756], ["O", 0.8612, 0.5816, 0.7642], ["Si", 0.3081, 0.9931, 0.2095], ["Si", 0.1143, 0.1817, 0.8448], ["Si", 0.9204, 0.8525, 0.6462], ["O", 0.3116, 0.8091, 0.5021], ["Si", 0.877, 0.5083, 0.2304], ["O", 0.4037, 0.076, 0.2528], ["Si", 0.9281, 0.0506, 0.8134], ["Si", 0.3366, 0.2844, 0.4887], ["Si", 0.7091, 0.1564, 0.3274], ["O", 0.8564, 0.5824, 0.3388], ["O", 0.9884, 0.3381, 0.5415], ["O", 0.1026, 0.2252, 0.3621], ["O", 0.3366, 0.4985, 0.7281], ["Si", 0.0957, 0.7976, 0.0129], ["O", 0.9848, 0.1346, 0.1614], ["O", 0.8136, 0.4095, 0.455], ["O", 0.9001, 0.5896, 0.5515], ["Nb", 0.1438, 0.6825, 0.2496], ["O", 0.6151, 0.3648, 0.5054], ["O", 0.0138, 0.1042, 0.5389], ["O", 0.5501, 0.4942, 0.3527], ["Si", 0.9449, 0.6086, 0.0207], ["O", 0.6108, 0.7335, 0.0663], ["Si", 0.5583, 0.3045, 0.8473], ["O", 0.5695, 0.3825, 0.9563], ["O", 0.4942, 0.5246, 0.5749], ["Nb", 0.1868, 0.5205, 0.6832], ["O", 0.4306, 0.8016, 0.942], ["O", 0.8995, 0.9447, 0.7385], ["O", 0.2756, 0.6959, 0.2051], ["Si", 0.8158, 0.5415, 0.4607], ["Si", 0.2923, 0.9258, 0.4386], ["Si", 0.7947, 0.2667, 0.7613], ["Nb", 0.1433, 0.2118, 0.2251], ["O", 0.104, 0.2534, 0.7338], ["O", 0.7713, 0.8694, 0.9849], ["O", 0.4635, 0.207, 0.8546], ["Si", 0.2368, 0.6992, 0.4873], ["O", 0.2751, 0.2885, 0.2012], ["Si", 0.7392, 0.3151, 0.5111], ["Si", 0.4398, 0.4378, 0.6631], ["O", 0.1998, 0.0676, 0.1832], ["O", 0.2144, 0.8387, 0.9645], ["O", 0.9686, 0.899, 0.5309], ["O", 0.9071, 0.3779, 0.255], ["O", 0.9975, 0.8745, 0.9664], ["O", 0.4027, 0.003, 0.4541], ["O", 0.8801, 0.0434, 0.9397], ["O", 0.0263, 0.2213, 0.9408], ["Si", 0.5284, 0.7117, 0.9576], ["Si", 0.9209, 0.0362, 0.2363], ["O", 0.1549, 0.5251, 0.2928], ["O", 0.4751, 0.5888, 0.9467], ["O", 0.0552, 0.6727, 0.977], ["O", 0.7105, 0.2598, 0.2389], ["O", 0.8671, 0.1559, 0.7617], ["Si", 0.2753, 0.4971, 0.3474], ["O", 0.6801, 0.2519, 0.8293], ["Si", 0.5849, 0.4931, 0.4814], ["O", 0.1379, 0.7316, 0.4001], ["Si", 0.3652, 0.1445, 0.9241], ["O", 0.939, 0.4957, 0.9521], ["O", 0.0625, 0.0608, 0.8147], ["O", 0.872, 0.3664, 0.8032], ["O", 0.2376, 0.2077, 0.5292], ["O", 0.0595, 0.4964, 0.7737], ["O", 0.7632, 0.293, 0.6371], ["O", 0.3938, 0.3333, 0.5977], ["Si", 0.4594, 0.0964, 0.3723], ["O", 0.2407, 0.1825, 0.8884], ["O", 0.3033, 0.5953, 0.4362], ["Si", 0.9333, 0.4815, 0.8194], ["O", 0.3633, 0.0093, 0.9139], ["Si", 0.8005, 0.3372, 0.1783], ["O", 0.767, 0.4682, 0.1576], ["O", 0.4296, 0.2148, 0.4229], ["O", 0.6896, 0.5771, 0.4913], ["O", 0.8093, 0.7725, 0.6341], ["O", 0.8265, 0.6698, 0.0077], ["Si", 0.339, 0.8926, 0.9793], ["Si", 0.7196, 0.7473, 0.9844], ["Si", 0.4908, 0.4743, 0.0147], ["Si", 0.0402, 0.9944, 0.4685], ["O", 0.3771, 0.4033, 0.0366], ["Nb", 0.0855, 0.2409, 0.5732], ["O", 0.3887, 0.1845, 0.0507], ["O", 0.5285, 0.3915, 0.7502], ["O", 0.483, 0.325, 0.2083], ["O", 0.9938, 0.7444, 0.6881], ["O", 0.0846, 0.7908, 0.1464], ["O", 0.8967, 0.9437, 0.1442], ["O", 0.8506, 0.2765, 0.0684], ["Si", 0.8856, 0.9312, 0.0119], ["O", 0.9993, 0.0005, 0.3384], ["O", 0.1911, 0.6566, 0.6064], ["Si", 0.9782, 0.2373, 0.0632], ["O", 0.2803, 0.9063, 0.3069], ["O", 0.071, 0.3111, 0.1229]]}, "structure_after_r2scan": {"lattice_angstrom": [[11.915, -0.339, 0.321], [-0.339, 12.341, 0.193], [0.321, 0.193, 12.356]], "sites_fractional": [["O", 0.1537, 0.9653, 0.484], ["O", 0.5881, 0.0967, 0.3673], ["O", 0.7933, 0.0692, 0.2893], ["Si", 0.8896, 0.6645, 0.658], ["O", 0.9683, 0.5712, 0.1371], ["Si", 0.3814, 0.3024, 0.1206], ["Si", 0.5102, 0.4559, 0.2242], ["O", 0.7667, 0.2036, 0.4453], ["O", 0.3932, 0.5129, 0.2465], ["O", 0.561, 0.5074, 0.1087], ["O", 0.3339, 0.9361, 0.1111], ["O", 0.1713, 0.4088, 0.5787], ["O", 0.3065, 0.3933, 0.4058], ["O", 0.6425, 0.7353, 0.8947], ["O", 0.8696, 0.5711, 0.7523], ["Si", 0.3006, 0.003, 0.2156], ["Si", 0.1087, 0.1748, 0.8503], ["Si", 0.9025, 0.8538, 0.6568], ["O", 0.2993, 0.8109, 0.4972], ["Si", 0.8881, 0.502, 0.228], ["O", 0.4092, 0.0757, 0.2526], ["Si", 0.9108, 0.0446, 0.8217], ["Si", 0.3337, 0.2866, 0.4758], ["Si", 0.7104, 0.1558, 0.3397], ["O", 0.885, 0.5755, 0.3334], ["O", 0.9751, 0.322, 0.5753], ["O", 0.0828, 0.2419, 0.3567], ["O", 0.3444, 0.4873, 0.7074], ["Si", 0.0969, 0.7968, 0.0118], ["O", 0.9803, 0.1414, 0.1681], ["O", 0.8383, 0.4126, 0.4685], ["O", 0.9077, 0.6059, 0.5432], ["Nb", 0.1603, 0.6793, 0.2465], ["O", 0.6313, 0.3571, 0.4935], ["O", 0.0114, 0.1052, 0.5486], ["O", 0.5791, 0.4761, 0.3305], ["Si", 0.9391, 0.6043, 0.0118], ["O", 0.5996, 0.7257, 0.0821], ["Si", 0.5529, 0.3174, 0.8326], ["O", 0.5589, 0.4104, 0.9221], ["O", 0.499, 0.507, 0.5434], ["Nb", 0.193, 0.5083, 0.6719], ["O", 0.4379, 0.818, 0.9617], ["O", 0.8812, 0.9389, 0.7511], ["O", 0.2973, 0.7114, 0.2106], ["Si", 0.8351, 0.542, 0.4566], ["Si", 0.2753, 0.9271, 0.4403], ["Si", 0.7903, 0.262, 0.7613], ["Nb", 0.1375, 0.2212, 0.2278], ["O", 0.1164, 0.2494, 0.741], ["O", 0.7787, 0.8536, 0.0237], ["O", 0.4515, 0.2231, 0.8529], ["Si", 0.2343, 0.6949, 0.4787], ["O", 0.2778, 0.2975, 0.2097], ["Si", 0.7544, 0.3121, 0.5136], ["Si", 0.4439, 0.425, 0.6405], ["O", 0.1961, 0.0795, 0.2006], ["O", 0.22, 0.8413, 0.9607], ["O", 0.9372, 0.9093, 0.5389], ["O", 0.9139, 0.3745, 0.254], ["O", 0.0066, 0.8847, 0.985], ["O", 0.383, 0.0117, 0.456], ["O", 0.8696, 0.031, 0.9499], ["O", 0.0193, 0.2136, 0.9445], ["Si", 0.5237, 0.722, 0.9729], ["Si", 0.9169, 0.0402, 0.247], ["O", 0.1758, 0.5253, 0.2827], ["O", 0.4601, 0.6039, 0.9552], ["O", 0.0445, 0.6837, 0.9629], ["O", 0.7097, 0.2551, 0.2489], ["O", 0.8507, 0.1486, 0.7746], ["Si", 0.2943, 0.5055, 0.3403], ["O", 0.6716, 0.26, 0.832], ["Si", 0.6006, 0.479, 0.4582], ["O", 0.1355, 0.7176, 0.3954], ["Si", 0.3597, 0.1496, 0.9293], ["O", 0.9325, 0.4966, 0.9421], ["O", 0.0478, 0.0608, 0.815], ["O", 0.8747, 0.3594, 0.7978], ["O", 0.2247, 0.2102, 0.5083], ["O", 0.0673, 0.4883, 0.7718], ["O", 0.7576, 0.28, 0.6388], ["O", 0.3891, 0.3195, 0.5876], ["Si", 0.4521, 0.1007, 0.3723], ["O", 0.2314, 0.1689, 0.8983], ["O", 0.3114, 0.6038, 0.4258], ["Si", 0.9348, 0.4763, 0.8134], ["O", 0.3718, 0.0188, 0.9202], ["Si", 0.8036, 0.3342, 0.1853], ["O", 0.7703, 0.4615, 0.17], ["O", 0.4242, 0.2208, 0.4064], ["O", 0.7037, 0.5688, 0.4712], ["O", 0.798, 0.7598, 0.6502], ["O", 0.816, 0.6543, 0.0118], ["Si", 0.3409, 0.9029, 0.9868], ["Si", 0.7171, 0.7388, 0.0043], ["Si", 0.4886, 0.4848, 0.0032], ["Si", 0.0247, 0.9992, 0.4771], ["O", 0.3753, 0.4079, 0.0377], ["Nb", 0.0836, 0.2389, 0.5882], ["O", 0.3784, 0.1922, 0.0515], ["O", 0.5359, 0.3849, 0.7211], ["O", 0.4894, 0.3272, 0.1939], ["O", 0.9907, 0.7569, 0.6821], ["O", 0.0944, 0.7724, 0.1412], ["O", 0.903, 0.9478, 0.1596], ["O", 0.8528, 0.2794, 0.0754], ["Si", 0.8901, 0.9297, 0.0316], ["O", 0.9904, 0.0119, 0.3496], ["O", 0.1875, 0.6424, 0.5967], ["Si", 0.9799, 0.2395, 0.0664], ["O", 0.2659, 0.9132, 0.3112], ["O", 0.0803, 0.3129, 0.1125]]}, "run_times": ["r²SCAN and HSE06 on the channel's crystal in our DFT code (8 atoms): 8 s on 16 vCPUs (Intel Xeon).", "melt, quench and vibrations of the glass with PET-MAD, 6 runs (113 atoms): 2,603 to 3,051 s each on 4 vCPUs (AMD EPYC).", "r²SCAN relaxation of the glass in our DFT code, 6 runs (113 atoms): 96 to 999 s each on 16 vCPUs (AMD EPYC, Intel Xeon).", "levels of the glass in our DFT code, once with HSE06 and twice with dielectric-dependent PBE0, 6 runs (113 atoms): 192 to 512 s each on 16 vCPUs (AMD EPYC, Intel Xeon).", "melt and quench of the insulator on the channel with PET-MAD, 10 runs (287 atoms): 746 to 1,639 s each on 16 vCPUs (AMD EPYC, Intel Xeon).", "r²SCAN relaxation of the stack in our DFT code, 10 runs (383 atoms): 158 to 807 s each on 16 vCPUs (AMD EPYC, Intel Xeon)."]}